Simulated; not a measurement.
{"formula": "TbSe", "space_group": "Fm-3m", "property": "plasma frequency and Fermi velocity", "method": {"name": "r²SCAN", "program": "Our DFT code and BoltzTraP2 26.3.1", "known_error": "In our tests on 28 metals, its plasma frequencies missed the measured ones by 13% in the median and were mostly too high, most of all in the magnets Fe and FeSn, at 1.7 and 2.6 times the measured."}, "notes": ["BoltzTraP2 interpolated the bands from 145 irreducible k-points. The sums over the Fermi surface are at 300 K, without spin–orbit coupling. The plasma frequency is Drude's, unscreened. All electrons are taken to have one mean free path λ, which isn't calculated. Correlations that make electrons heavier are left out.", "The remaining notes are on the crystal's structure and ground state.", "Tb is calculated as trivalent, with its 4f electrons held in the core, so their moment and levels are left out. Its PAW file is pslibrary's, regenerated with an added f projector that was set by agreement with VASP."], "caution": "The crystal's structure or ground state is in some doubt; see the notes after the results.", "structure": {"cell": {"a": 5.765}, "sites": [["Tb", "4a", 0, 0, 0], ["Se", "4b", 0.5, 0.5, 0.5]], "relaxed_in": "r²SCAN", "starting_structure": "a measured one from the Crystallography Open Database"}, "values": {"plasma_frequency_eV": 6.71, "rms_fermi_velocity_1e5_m_per_s": 9.3, "resistivity_times_mean_free_path_1e-16_ohm_m2": 10.7}, "ground_state": {"method": "r²SCAN", "program": "our DFT code", "energy_above_hull_meV_per_atom": 0, "magnetic_order_without_4f_moments": "none"}, "notes_on_the_results": {"notes": ["The remaining notes are on the crystal's structure and ground state.", "Learned potentials relaxed some other structures of this formula and put them higher, and DFT didn't calculate them, so one may still be lower."]}, "run_times": {"this_property": ["Our DFT code, r²SCAN single point with band energies, 3 runs (2 atoms, 1,024 k-points): from 5 s (bands at 72 k-points) to 6 s (bands at 145 k-points) on 4 vCPUs (AMD EPYC), summing to 16 s.", "BoltzTraP2, band interpolation and Boltzmann transport, 2 runs (2 atoms, 3 bands): 7 s (72 irreducible k-points) and 7 s (145 irreducible k-points) on 4 vCPUs (AMD EPYC).", "Together these used 2.0 vCPU-minutes."]}}